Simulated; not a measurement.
{"formula": "Pd3CuAg", "space_group": "P-1", "property": "orbital make-up of the electronic states", "method": {"name": "r²SCAN, with Löwdin's projections of the states", "program": "our DFT code", "known_error": "In our tests on 61 crystals, our DFT code and VASP agreed within 0.05 eV on a centre and 1 point on a share nine times in ten, but another choice of orbitals often changes a share by 10 to 60% of itself, and typically moves a centre by 0.1 eV, or by 0.3 for an early metal's d and 0.7 for a metal's p."}, "notes": ["Our DFT code projects the states on free atoms' orbitals, made orthogonal by Löwdin's method, and our own script averages over energy, so counts and shares are approximate.", "A shell's centre is the mean energy of the middle 80% of its filled states, over all its element's atoms, and its marks are the means around their 10% and 90% points. Its count includes its share of the bonds, so a formally empty shell has one too.", "Energies are from the Fermi level, and states are counted down to −12 eV. A shell may have gaps between its marks, so its centre is a mean and needn't be a level. Weight in a distant band can pull a mark far out, and the centre too.", "Densities of states are of both spins, and are converged to about 5%, except beside narrow peaks and in dips. Those at the Fermi level are averaged over about 0.1 eV, so beside a steep edge they take in its tail.", "The rest of the states lies in shells that aren't named, such as most elements' outer s, or in no orbital, as between the atoms. Most metals' empty p shells aren't projected on, so their neighbours' counts and shares take in part of that weight."], "values": {"filled_shells": {"Pd 4d": {"electrons_per_atom": 9.4, "centre_eV": -2.26, "lower_mark_eV": -4.4, "upper_mark_eV": -0.4}, "Cu 3d": {"electrons_per_atom": 9.8, "centre_eV": -1.9, "lower_mark_eV": -3.5, "upper_mark_eV": -0.7}, "Ag 4d": {"electrons_per_atom": 9.8, "centre_eV": -4.28, "lower_mark_eV": -5.4, "upper_mark_eV": -2.0}}, "states_at_the_fermi_level_per_eV_per_atom": 0.87, "mean_states_per_eV_per_atom_in_ranges_from_the_fermi_level": {"−1.5 to 0 eV": 1.9, "−0.3 to 0 eV": 1.49, "0 to 0.3 eV": 0.41, "0 to 1.5 eV": 0.29}, "shares_at_the_fermi_level_percent": {"Pd 4d": 82, "Cu 3d": 7, "Ag 4d": 2, "the rest": 9}, "states_at_the_fermi_level_per_eV_per_atom_of_its_element": {"Pd 4d": 1.18, "Cu 3d": 0.3, "Ag 4d": 0.11}}, "structure": {"cell": {"a": 4.764, "b": 4.778, "c": 7.263, "alpha": 108.63, "beta": 103.04, "gamma": 99.55}, "sites": [["Pd", "2i", 0.0359, 0.097, 0.3369], ["Pd", "2i", 0.2569, 0.4961, 0.7609], ["Pd", "2i", 0.4316, 0.898, 0.1408], ["Cu", "2i", 0.1478, 0.2983, 0.0472], ["Ag", "2i", 0.346, 0.6976, 0.4472]], "relaxed_in": "r²SCAN", "starting_structure": "a calculated one from the Alexandria database"}, "ground_state": {"method": "r²SCAN", "program": "our DFT code", "energy_above_hull_meV_per_atom": 30, "magnetic_order": "none"}, "notes_on_the_results": {"notes": ["Within 1.5 eV of the Fermi level the density of states, per eV and atom and averaged over about 0.1 eV, is highest (2.24) at −0.90 eV. Within 1.5 eV of the Fermi level it is lowest (0.23) at +0.40 eV."]}, "run_times": {"this_property": ["Our DFT code, r²SCAN single point with density of states (10 atoms, 384 k-points, 2,250-point k-mesh for the density of states): 73 s on 16 vCPUs (AMD EPYC)."]}}